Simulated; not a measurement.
{"formula": "V", "space_group": "Im-3m", "property": "relaxed structure and ground state", "method": {"name": "SCAN", "program": "VASP 6.6.1", "in_general": "The crystal is relaxed with density functional theory in VASP, a plane-wave PAW code, using SCAN, a meta-GGA functional, with spin. DFT starts from a learned potential's guess (PET-MAD or PET-OMat) where that lies near the starting structure, and from the starting structure too where the guess goes far. A few collinear magnetic orders are tried wherever a moment survives, and the relaxation keeps the starting symmetry unless such an order lowers it. All this is at 0 K, for perfectly ordered crystals, without zero-point energy, spin–orbit coupling, a Hubbard U or long-range dispersion forces. VASP gives the energies, forces and stresses, and our own optimiser moves the atoms and the cell, with the stress corrected for the finite cutoff."}, "caution": "Some of these results are doubtful; see the notes after them.", "structure": {"cell": {"a": 2.974}, "sites": [["V", "2a", 0, 0, 0]], "relaxed_in": "SCAN", "starting_structure": "a measured one from the Crystallography Open Database", "before_relaxation": {"space_group": "Im-3m", "cell": {"a": 3.026}, "sites": [["V", "2a", 0, 0, 0]]}}, "values": {"volume_Å3_per_atom": 13.15, "density_g_per_cm3": 6.43, "formation_energy_eV_per_atom": 0.0, "band_gap_eV": 0.0, "magnetic_order": "ferromagnetic", "net_spin_moment_μB_per_formula_unit": 0.22, "largest_atomic_spin_moment_μB": 0.18}, "measured": ["Measured at 300 K: a = 3.026 Å (Evans et al., Inorganic Chemistry, 2009; COD 4302557). The relaxed volume is 5.1% smaller."], "notes_on_the_results": {"notes": ["Relaxed V: space group Im-3m, 1 atom in the primitive cell, 13.15 Å³ per atom, 6.43 g/cm³", "Neighbours: V has 14 V (8 at 2.58 and 6 at 2.97 Å).", "Formation energy: 0.000 eV per atom, from bcc V (space group Im-3m, ferromagnetic in SCAN, unlike the real metal).", "Magnetism: undecided, since the lowest states are too close to rank with confidence. The results here are for one of them, which is ferromagnetic, with a net moment of 0.22 μB per formula unit (μ₀M = 0.195 T). The moments within atomic spheres, whose radii are about 0.4 of each atom's shortest bond and so grow with it, are V 0.18 μB. DFT often gives a metal weak moments that the real one lacks, so these may not be real.", "This is the lowest state found from four collinear starts. On the structure relaxed from parallel spins, rougher runs with fewer k-points give the states these energies in meV per V, by the share of V–V pairs that are opposed: no moments, −2.7; parallel (0.4 μB on V), 0; half at 2.58 Å (0.3 μB on V), +4.5. With each relaxed and with the full k-points, the best other state lies 0.1 meV per V higher.", "Band gap (SCAN): none, so it is a metal. The density of states at the Fermi level, averaged over about 0.1 eV, is 1.73 per eV per atom. Its spin polarisation is 21%, in favour of the minority spin."]}, "run_times": {"this_calculation": ["VASP, SCAN single point, 7 runs (light settings): from 20 s (1 atom, 7×7×7 k-mesh, spin-polarised) to 2.5 min (1 atom, 15×15×15 k-mesh, spin-polarised) on 4 vCPUs, summing to 9.4 min.", "The learned potential PET-OMat, finite-difference Hessian to precondition DFT's relaxation, 4 runs (1 atom): 8 to 10 s each on 4 vCPUs (AMD EPYC), summing to 35 s.", "VASP, SCAN relaxation, 4 runs (1 atom, 3 steps): from 2.5 min (21×21×21 k-mesh) to 23 min (21×21×21 k-mesh, spin-polarised) on 4 vCPUs, summing to 46 min.", "VASP, SCAN single point with band energies (1 atom, 21×21×21 k-mesh, bands at 256 k-points, spin-polarised): 3.5 min on 4 vCPUs (Intel Xeon).", "Together these used 4.0 vCPU-hours."]}}